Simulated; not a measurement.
{"material": "A free film of polar orthorhombic (Pca2₁) Hf0.5Zr0.5O2 with (001) faces, 6 layers of cations thick, in a 1×2 cell, at its crystal's own lattice, with 3 × (OH⁻ added on the polarisation's positive face and H⁺ added on its negative one) in the cell", "series": ["A free film of polar orthorhombic (Pca2₁) Hf0.5Zr0.5O2 with (001) faces, 6 layers of cations thick, in a 1×2 cell, at its crystal's own lattice. What changes is what cancels the polarisation's bound charge.", "A free film of polar orthorhombic (Pca2₁) Hf0.5Zr0.5O2 with (001) faces, 6 layers of cations thick, in a 1×2 cell, at its crystal's own lattice, with n × (OH⁻ added on the polarisation's positive face and H⁺ added on its negative one) in the cell. What changes is the number n.", "A free film of a compound in the phase polar orthorhombic (Pca2₁) with (001) faces, 6 layers of cations thick, in a 1×2 cell, at its crystal's own lattice, with 3 × (OH⁻ added on the polarisation's positive face and H⁺ added on its negative one) in the cell. What changes is the compound."], "method": "Plane-wave PAW DFT in VASP 6.6.1, with static nuclei and a 600 eV cutoff, on a neutral periodic film of Zr12Hf12O51H6 with 14 Å of vacuum and a dipole correction. It was cut from the crystal's r²SCAN+rVV10 structure (indexed on a cell of 5.249, 5.038 and 5.061 Å at 90.0°, 90.0° and 90.0°), with a face of 5.038 × 10.498 Å at 90.0°. Hf and Zr fill alternate planes, which cross the film. Energies are on a 2×1 k-mesh that is shifted off Γ. Levels are on a 2×1 one with Γ, which can miss a band's edge, and so are HSE06's energies, as differences from r²SCAN+rVV10's. One-shot HSE06 is HSE06's energy and levels on r²SCAN+rVV10's orbitals, without self-consistency. There is no vibrational energy, substrate or electrode. The learned potential PET-MAD, with an electrostatic term of ours, relaxed 972 arrangements of a face on 1 cut of the crystal, with the inside held, and then 48 whole films. It also relaxed 8 starts made from the forms that like films take at another thickness or strain, in a smaller cell or in a like compound, or from its own with Hf and Zr exchanged. With steps from PET-MAD, r²SCAN+rVV10 relaxed 6 structures, and this is the lowest that keeps the phase. The others ended +0.09, +0.10, +0.18, +0.23 and +0.23 eV from it. No larger cell was searched, and no other phase unless this film or a like one fell into it. Its cations were cut only as they can be in the face's smallest cell. Every atom was free, with no symmetry. The other functionals' values are single points on that structure and on its crystal's. By our own marks, a film keeps its phase if at most a twentieth of its middle layers' bonds break, as few are new, and as vectors they lie within 0.35 Å of the crystal's on average. A bond that moves by over 1.2 Å counts as broken.", "known_errors": ["We have no measured energy for this sort of ending.", "The crystals' ionisation energies in HSE06, one-shot or self-consistent, against 9 from photoemission on oxides and GaN: 7% off on average (our mark is 10%), and 3 are too large in size; the changes between them are 71% off (mark 50%), and 24 of 27 go the right way. This missed our marks.", "A search with twice the effort, from another seed, found a lower form, by over 0.02 J/m², in 3 of 34 films with an ending or moved ions that keep their phase. The largest gain was 0.09 J/m², or 8% of their mean surface energy.", "The records give the forms so found, but a film with no such start may have missed as much.", "With hydrogen on the faces, the levels depend on which of several nearly tied arrangements is lowest. In 33 of our first 94 watered films with several forms, those within 0.1 eV of each other differed by over 0.5 eV in the vacuum's step, and by up to 1.9 eV, or 30% of an ionisation energy.", "In PBEsol, Quantum ESPRESSO's energies for each area differ from VASP's by 1.1% on average, in 82 of our bare films.", "On average over the 306 of our bare Hf0.5Zr0.5O2 films that had both, one-shot HSE06 differs from self-consistent HSE06 by 0.2% in the energy for each area, +0.05 eV (+0.6%) in the ionisation energy and +0.13 eV (+2.4%) in the gap."], "doubts": ["Some of these results are doubtful; see the notes after them."], "thickness_at_the_crystal's_density_nm": 1.52, "r²SCAN+rVV10_phase": "Of the 84 bonds that its middle has as cut, it has broken 3, and it has made 3 new. As vectors they lie 0.28 Å from the crystal's. The coordination there is 6.7. So it keeps its phase.", "energies": {"about": "The film's energy over that of its crystal and the gases, for the area of its two faces, so it's their mean. The cell takes up 3 H2O, as free molecules at 0 K.", "excess_energy_J_per_m2": {"r²SCAN+rVV10": 0.992, "r²SCAN": 0.809, "PBEsol": 0.748, "LDA": 0.812, "one-shot HSE06": 0.767, "HSE06": 0.763, "spread_as_percent_of_the_main_value": 25}, "the_compound's_usual_phase": "monoclinic (P2₁/c)", "the_film's_energy_over_that_phase's_crystal_and_the_gases_meV_per_cation": {"r²SCAN+rVV10": 312.2, "r²SCAN": 277.9, "PBEsol": 261.6, "LDA": 267.2, "one-shot HSE06": 277.6, "HSE06": 277.0}, "its_own_crystal's_part_of_that_meV_per_cation": {"r²SCAN+rVV10": 39.3, "r²SCAN": 55.3, "PBEsol": 55.8, "LDA": 43.9, "one-shot HSE06": 66.7, "HSE06": 67.1}, "energy_of_the_change_from_the_bare_film_eV": {"for": "each pair of charges", "r²SCAN+rVV10": -1.732, "r²SCAN": -1.462, "PBEsol": -1.466, "LDA": -2.023, "one-shot HSE06": -1.2, "HSE06": -1.201, "methods_agree_on_the_sign": "yes"}}, "r²SCAN+rVV10_stress": {"about": "The film's stress beyond its crystal's, as the mean of its two faces. It's positive where a face would shrink, and x is along the cell's first axis.", "excess_stress_N_per_m": {"xx": 1.58, "yy": 0.78, "xy": -1.41}}, "r²SCAN+rVV10_polarisation": {"the_crystal's_bound_charge_by_formal_charges": "1.83 e on each face of the cell (55 μC/cm²), positive on the bottom", "opposite_charge_of_the_moved_ions_e": 3}, "levels_eV": {"the_top's_vacuum_over_the_bottom's": {"r²SCAN+rVV10": -0.65, "r²SCAN": -0.65, "PBEsol": -0.62, "LDA": -0.63, "HSE06": -0.72}, "about_the_edges": "Against the vacuum beside each face. The film's own edges are its last filled and first empty levels, wherever in the film they lie. The crystal's edges are those of the bulk, placed by the mean potential at the middle layers' cations, so they leave out surface states and confinement.", "the_film's_own_edges": {"r²SCAN+rVV10": {"top": {"ionisation_energy": 6.46, "electron_affinity": 2.16}, "bottom": {"ionisation_energy": 7.12, "electron_affinity": 2.82}, "gap": 4.3}, "one-shot HSE06": {"top": {"ionisation_energy": 7.24, "electron_affinity": 1.68}, "bottom": {"ionisation_energy": 7.89, "electron_affinity": 2.34}, "gap": 5.55}, "HSE06": {"top": {"ionisation_energy": 7.2, "electron_affinity": 1.74}, "bottom": {"ionisation_energy": 7.92, "electron_affinity": 2.46}, "gap": 5.45}}, "the_crystal's_edges": {"r²SCAN+rVV10": {"top": {"ionisation_energy": 6.71, "electron_affinity": 2.13}, "bottom": {"ionisation_energy": 7.37, "electron_affinity": 2.79}, "gap": 4.58}, "one-shot HSE06": {"top": {"ionisation_energy": 7.46, "electron_affinity": 1.63}, "bottom": {"ionisation_energy": 8.12, "electron_affinity": 2.29}, "gap": 5.83}, "HSE06": {"top": {"ionisation_energy": 7.41, "electron_affinity": 1.69}, "bottom": {"ionisation_energy": 8.13, "electron_affinity": 2.41}, "gap": 5.73}}}, "r²SCAN+rVV10_structure": {"about": "Coordinations are Hoppe's effective ones, with their weighted bond lengths. An anion's charge is Bader's, with its hydrogens'. A face's anions are those down to 1.2 Å under its outer layer of cations.", "space_group_within_0.05_A": "P1", "its_cut_leaves_two_like_faces": false, "the_crystal": {"coordination": 6.8, "bond_A": 2.139, "bader_charge_e": 2.67, "anions": ["8 O on 3 cations at 2.11 Å, -1.33 e", "8 O on 4 cations at 2.18 Å, -1.34 e"]}, "layers_of_cations_from_the_top": {"coordination": [5.8, 6.6, 6.7, 6.7, 6.7, 5.8], "bond_A": [2.1, 2.137, 2.139, 2.138, 2.138, 2.1], "bader_charge_e": [2.63, 2.66, 2.67, 2.67, 2.66, 2.64]}, "spacings_between_them_A": [2.535, 2.54, 2.538, 2.536, 2.537], "their_changes_from_the_crystal's_percent": [0.2, 0.4, 0.3, 0.2, 0.2], "each_face's_anions_and_any_foreign_ones_inside": {"top": ["2 O on 2 cations at 2.00 Å, -1.27 e", "3 O on 3 cations at 2.15 Å, -1.33 e", "1 O on 4 cations at 2.18 Å, -1.34 e", "3 OH on 2 cations at 2.21 Å, -0.68 e"], "bottom": ["3 O on 2 cations at 1.99 Å, -1.28 e", "1 O on 3 cations at 2.07 Å, -1.30 e", "2 O on 4 cations at 2.21 Å, -1.36 e", "3 OH on 2 cations at 2.20 Å, -0.69 e"]}, "cell_A": [[5.038, 0.0, 0.0], [-0.003, 10.498, 0.0], [0.0, 0.0, 30.3]], "fractional_positions": {"H": "0.4461 0.1889 0.7687; 0.3046 0.4442 0.7685; 0.5415 0.8143 0.7649; 0.9337 0.4994 0.2495; 0.7803 0.9679 0.2446; 0.4182 0.6917 0.2313", "O": "0.4251 0.3898 0.7524; 0.4743 0.8895 0.7502; 0.3937 0.6456 0.7461; 0.3773 0.1427 0.7437; 0.9580 0.4319 0.7162; 0.8413 0.1769 0.6919; 0.8493 0.6820 0.6886; 0.9897 0.9315 0.6870; 0.4750 0.3816 0.6656; 0.4706 0.8708 0.6636; 0.3925 0.1163 0.6616; 0.3723 0.6205 0.6604; 0.0381 0.3165 0.6303; 0.8722 0.5650 0.6075; 0.8727 0.0660 0.6033; 0.0358 0.8143 0.6003; 0.5258 0.3712 0.5811; 0.5070 0.8826 0.5806; 0.4380 0.6317 0.5782; 0.4038 0.1276 0.5776; 0.0822 0.4372 0.5464; 0.9016 0.1865 0.5248; 0.9076 0.6840 0.5206; 0.0603 0.9371 0.5155; 0.5640 0.3814 0.4972; 0.5383 0.8712 0.4968; 0.4428 0.6206 0.4943; 0.4716 0.1167 0.4933; 0.1226 0.3132 0.4631; 0.9433 0.5645 0.4420; 0.9477 0.0669 0.4349; 0.1070 0.8112 0.4331; 0.6023 0.3714 0.4138; 0.5796 0.8831 0.4132; 0.5099 0.6321 0.4105; 0.4812 0.1282 0.4080; 0.1601 0.4374 0.3817; 0.9806 0.1887 0.3575; 0.1401 0.9434 0.3525; 0.9850 0.6788 0.3509; 0.6518 0.3850 0.3310; 0.6148 0.8681 0.3308; 0.5281 0.6178 0.3257; 0.5493 0.1208 0.3201; 0.2004 0.3295 0.2981; 0.1613 0.8076 0.2765; 0.0412 0.5595 0.2665; 0.0368 0.0840 0.2644; 0.6337 0.9074 0.2483; 0.6741 0.3617 0.2472; 0.5640 0.6362 0.2395", "Hf": "0.6138 0.5221 0.7092; 0.6353 0.0134 0.7046; 0.2192 0.9834 0.6202; 0.2304 0.4817 0.6145; 0.7149 0.5192 0.5413; 0.7149 0.0153 0.5399; 0.2918 0.9814 0.4517; 0.3074 0.4825 0.4487; 0.7971 0.5201 0.3755; 0.7799 0.0195 0.3718; 0.3211 0.9756 0.2893; 0.4289 0.4790 0.2799", "Zr": "0.2111 0.7590 0.7037; 0.1765 0.2808 0.7019; 0.6776 0.2309 0.6259; 0.6963 0.7356 0.6242; 0.2575 0.7685 0.5363; 0.2660 0.2671 0.5319; 0.7574 0.2319 0.4572; 0.7560 0.7373 0.4568; 0.3254 0.7656 0.3684; 0.3452 0.2717 0.3639; 0.8549 0.2413 0.2891; 0.8053 0.7377 0.2864"}}, "notes_on_the_results": {"doubts": ["By formal charges, the crystal's polarisation and any moved ions leave over 11 μC/cm² on each face. So its energy and stress include those of the field and the changed polarisation throughout it, and aren't its faces' own.", "It seems to have split into two opposed polar domains, so no shift is given.", "The bare film leaves this phase, so the energy of the change from it includes that, and is only rough. "]}, "run_times": ["a crystal's r²SCAN+rVV10 relaxation in VASP, with steps from PET-MAD, 6 runs (12 to 24 atoms): 219 to 776 s each on 16 vCPUs (AMD EPYC, Intel Xeon).", "a search of the faces with the learned potential PET-MAD, 5 runs (36 to 81 atoms): 232 to 1,141 s each on 16 vCPUs (AMD EPYC, Intel Xeon).", "a film's r²SCAN+rVV10 relaxation in VASP, with steps from PET-MAD, 18 runs (36 to 81 atoms): 541 to 4,136 s each on 16 vCPUs (AMD EPYC, Intel Xeon).", "relaxations with the learned potential PET-MAD, 5 runs (36 to 81 atoms): 64 to 177 s each on 8 vCPUs (AMD EPYC, Intel Xeon).", "a film's single points in VASP, in r²SCAN+rVV10, r²SCAN, PBEsol and the LDA, with Bader's charges by critic2, 2 runs (36 to 81 atoms): 469 to 1,721 s each on 16 vCPUs (Intel Xeon).", "a film's one-shot HSE06 single point in VASP, after one in r²SCAN+rVV10, 2 runs (36 to 81 atoms): 390 to 1,044 s each on 16 vCPUs (AMD EPYC, Intel Xeon).", "a film's HSE06 single point in VASP, after one in r²SCAN+rVV10, 2 runs (36 to 81 atoms): 2,094 to 4,439 s each on 32 vCPUs (AMD EPYC).", "a crystal's single points in VASP, in r²SCAN+rVV10, r²SCAN, PBEsol and the LDA, with Bader's charges by critic2, 2 runs (12 to 24 atoms): 192 to 470 s each on 8 vCPUs (AMD EPYC).", "a crystal's one-shot HSE06 single point in VASP, after one in r²SCAN+rVV10 (24 atoms): 182 s on 16 vCPUs (AMD EPYC).", "a crystal's HSE06 single point in VASP, after one in r²SCAN+rVV10, 3 runs (12 to 24 atoms): 653 to 1,308 s each on 32 vCPUs (AMD EPYC, Intel Xeon).", "a crystal's single points in VASP, in r²SCAN+rVV10, r²SCAN, PBEsol and the LDA, with Bader's charges by critic2, 2 runs (12 atoms): 215 to 322 s each on 16 vCPUs (AMD EPYC).", "a crystal's one-shot HSE06 single point in VASP, after one in r²SCAN+rVV10, 3 runs (12 atoms): 125 to 210 s each on 8 vCPUs (AMD EPYC).", "a crystal's HSE06 single point in VASP, after one in r²SCAN+rVV10 (12 atoms): 576 s on 16 vCPUs (Intel Xeon).", "a molecule's r²SCAN+rVV10 relaxation in VASP, and its single points in the other functionals (3 atoms): 457 s on 16 vCPUs (AMD EPYC)."]}